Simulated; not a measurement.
{"formula": "CaPtP", "space_group": "P-6m2", "property": "optical response and colour of a metal", "method": {"name": "r²SCAN", "program": "dft", "known_error": "In our tests on 21 metals, its reflectance near 633 nm missed the measured one by 4 percentage points in the median, but by 19 to 28 in copper, TiN and AuAl₂, and in an earlier test by 38 in VN."}, "notes": ["The spectrum is that of independent particles, without local fields or spin–orbit coupling. The free electrons' damping isn't calculated, but taken as 0.1 eV. The transitions between bands are smeared by 0.1 eV, and their lifetimes, which would smooth peaks and dips, are left out.", "The lowest plasmon is taken as the first energy at which ε₁ rises through zero with an ε₂ under 2, or under 5 if that zero is sharp. The strongest peak of energy loss can lie far higher. Over 8 eV ε₁ often grazes zero, so the plasmon can be many eV wide, and another zero could have counted. Its energy hasn't been tested against measurement."], "caution": "The crystal's structure or ground state is in some doubt; see the notes after the results.", "values": {"unscreened_plasma_energy_of_free_electrons_eV": 5.49, "least_unscreened_plasma_energy_over_polarisations_eV": 2.3, "polarisation_of_plasmon_and_onset": "across c", "lowest_plasmon_eV": 14.59, "interband_onset_eV": 0.95, "reflectance_percent": {"450 nm": 43, "550 nm": 55, "633 nm": 59, "650 nm": 59}, "permittivity_at_633_nm": {"ε1": -7.2, "ε2": 7.0}, "interband_ε2": {"0.5 eV": 0.0, "0.75 eV": 0.01, "1 eV": 1.7, "1.25 eV": 22, "1.5 eV": 24, "2 eV": 6.0, "3 eV": 4.4, "5 eV": 6.8}, "plasmonic_quality_−ε1/ε2_at_633_nm": 1.0, "colour_CIELAB": {"L*": 79, "a*": -1, "b*": 12, "C*": 12}, "sunlight_absorbed_by_an_opaque_piece_percent": 46, "daylight_through_a_10_nm_film_percent": 45, "width_of_hyperbolic_range_eV": 0.85, "absorption_of_a_small_sphere_in_water_um2_per_um3": {"400 to 700 nm": 25, "700 to 1350 nm": 3.6}, "mean_interband_ε2_from_800_to_2500_nm": 9.6}, "structure": {"cell": {"a": 4.039, "c": 4.229}, "sites": [["Ca", "1a", 0, 0, 0], ["Pt", "1d", "1/3", "2/3", 0.5], ["P", "1f", "2/3", "1/3", 0.5]], "relaxed_in": "r²SCAN", "starting_structure": "a calculated one from the Alexandria database"}, "ground_state": {"method": "r²SCAN", "program": "dft", "energy_above_hull_meV_per_atom": 26, "magnetic_order": "none"}, "notes_on_the_results": {"notes": ["A reflectance is a flat surface's at normal incidence, and the colour is that of its mirror reflection in daylight. They and ε are means over polarisations. The film is free-standing, and the sunlight is AM1.5G. The sphere is far smaller than the wavelength, and a value for a range is a mean over photon energy.", "The crystal is so anisotropic that the film is calculated from the whole tensor of ε, and not from its mean. The film's value is the daylight that passes through flat grains which are much wider than the wavelength, averaged over all their orientations, for unpolarised light that falls face on. A single crystal 10 nm thick would pass 31 to 58%, depending on its orientation. A film whose grains are far smaller than its thickness would pass 45%, by Bruggeman's effective medium. We haven't tested either model of the grains against a measured film, and grains of a size between them can give a value outside both.", "The free electrons' plasma energy is 5.49 eV (6.5 across c and 2.3 along c). The plasmon is given for light polarised across c, where the crystal conducts best. That polarisation's ε₁ first rises through zero at 1.07 eV, but with an ε₂ of 11 that is too damped to count as a plasmon. The lowest zero that is sharp, or has little loss, is the plasmon at 14.59 eV. By axis, the lowest plasmons are: none under 8 eV (a zero at 1.07 eV is too damped) across c and 0.81 eV along c.", "Up to 8 eV, the mean ε₂ of the transitions between bands has local peaks of 26 at 1.4 eV, 7.1 at 3.4 eV and 6.8 at 5.0 eV. For light polarised across c, the ε₂ of the transitions between bands first reaches 1 at 0.95 eV. A clear window, in which it stays under 1 just above the plasmon, is looked for only where the plasmon lies under 5 eV.", "At 633 nm, by axis, ε is −15 + 10i across c and 8.0 + 0.97i along c. Depending on the polarisation, it reflects 77% across c and 23% along c, a contrast of 54 points.", "Between 0.5 and 5 eV, a small sphere of it in water absorbs with its most prominent peak at 3.64 eV, where its cross-section for each volume is 48 μm² per μm³ and ε is −0.21 + 3.9i for the polarisation that absorbs most. The sphere's plasmon needs ε₁ near −3.5 and a small ε₂.", "From 1.65 eV to 2.50 eV the crystal is hyperbolic: ε₁ is negative for one polarisation and positive for another, and in both larger in size than ε₂. The loss matters least at 2.08 eV, where ε is −12 + 7.8i across c and 8.5 + 1.0i along c. Its lower end is set by the negative ε₁, and just beyond it ε is −24 + 24i across c. Its upper end is set by the negative ε₁, and just beyond it ε is −5.3 + 5.3i across c.", "The remaining notes are on the crystal's structure and ground state.", "The crystal lies 26 meV per atom above another structure of this formula, one from the Materials Project in space group Pmc2_1."]}, "run_times": {"this_property": ["r²SCAN single point with independent-particle optics (3 atoms, 1,210 k-points, 45 bands, k·p interpolation between the k-points): 38 s on 4 vCPUs (Intel Xeon)."]}}